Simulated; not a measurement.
{"formula": "NaLi2CoH6", "space_group": "P-3m1", "property": "effective masses", "method": {"name": "r²SCAN without spin–orbit coupling or phonons, as the bare bands' conductivity masses, averaged over each edge's carriers at 300 K", "program": "The DFT code and BoltzTraP2 26.3.1"}, "notes": ["A carrier's mass is the harmonic mean over directions.", "The distance to the next band is the least at one k-point, among the states within 0.1 eV of the edge.", "Values are capped at 50 mₑ. A heavier mass is only rough, and the interpolation's noise can make it far too light.", "The remaining notes are on the crystal's structure and ground state.", "The gap in r²SCAN is typically 20 to 30% too narrow, by our tests."], "caution": "Some of these results are doubtful; see the notes after them.", "values": {"electron_mass_mₑ": 0.7, "electron_masses_by_direction_mₑ": {"in the ab plane": 0.65, "along c": 0.84}, "electron_density_of_states_mass_mₑ": 1.6, "effective_density_of_conduction_states_at_300_K_per_cm3": 5e+19, "conduction_bottom_at": "L", "distance_to_the_next_conduction_band_eV": 1.73, "hole_mass_mₑ": 34, "hole_masses_by_direction_mₑ": {"in the ab plane": 23, "along c": "over 50"}, "hole_density_of_states_mass_mₑ": 46, "effective_density_of_valence_states_at_300_K_per_cm3": 7.9e+21, "valence_top_at": "M", "distance_to_the_next_valence_band_eV": 0.0}, "structure": {"cell": {"a": 4.63, "c": 5.579}, "sites": [["Na", "1a", 0, 0, 0], ["Li", "2d", "1/3", "2/3", 0.4391], ["Co", "1b", 0, 0, 0.5], ["H", "6i", 0.1541, 0.8459, 0.6611]], "relaxed_in": "r²SCAN", "starting_structure": "a calculated one from the Alexandria database"}, "ground_state": {"method": "r²SCAN", "program": "dft", "energy_above_hull_meV_per_atom": 34, "magnetic_order": "none"}, "notes_on_the_results": {"notes": ["The valence band comes within 0.02 eV of its top at L too.", "Holes, whose edge lies at M: 23.1 mₑ in the ab plane and 560 along c, with a harmonic mean of 34.0. Their band comes within 0.02 eV of that edge at L, where the gap counts as direct. Their density-of-states mass, with all bands and valleys, is 46.4 mₑ. At the edge's own wavevector, the next band lies 0.08 eV lower. Among the states within 0.1 eV of the edge, that vertical distance falls to zero.", "HSE06 puts the valence top at A, so the holes' masses may differ from these.", "The gap of these bands, 2.44 eV, is well under HSE06's with spin–orbit coupling, 4.15, but HSE06 can overstate the gaps of such compounds, so either may be the nearer."], "on_the_method": {"known_error": "We have no test on bands as narrow as its holes', whose masses depend strongly on the functional, and whose real carriers often hop as small polarons."}}, "run_times": {"this_property": ["r²SCAN single point with band energies, 3 runs (10 atoms, 100 k-points): from 7 s (bands at 1 k-point) to 23 s (bands at 217 k-points) on 4 vCPUs (Intel Xeon), summing to 40 s.", "r²SCAN single point with band energies, 3 runs (10 atoms, 100 k-points): from 5 s to 6 s (both of those: bands at 320 k-points) on 16 vCPUs (Intel Xeon), summing to 17 s.", "BoltzTraP2, band interpolation and Boltzmann transport (10 atoms, 4 bands, 463 irreducible k-points): 7 s on 4 vCPUs (Intel Xeon).", "Together these used 7.7 vCPU-minutes."]}}